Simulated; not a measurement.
{"material": "amorphous SiO₂/largely crystalline HfO₂ with an oxide layer of 75% V and 25% Sr", "family": "dipole layers between amorphous silica and largely crystalline hafnia", "design": {"dopant": "V", "codopant": "Sr", "share": 25}, "added_cations_1e14_per_cm2": {"Sr": 1.81, "V": 5.44}, "method": "Learned potentials made this structure. NEP89 quenched the two films, and PET-MAD relaxed them, and then, with every mass set to 25 u, melted the middle of the stack at 5000 K, held it at 3200 K for 4.5 ps, cooled it to 1400 K in 9 ps and then to 100 K, and relaxed it. r²SCAN at 500 eV (PAW, Γ point, dipole correction) then relaxed it for up to 12 steps, towards 0.12 eV/Å. Atoms tagged 0 stayed where the potentials put them, and those tagged 2 moved as one body. The undoped stacks' and crystalline oxides' values were calculated beforehand in the DFT code, with the same PAW files. A threshold shift is the vacuum step of a blank, which is the same stack with a layer of HfO₂, less this stack's.", "check_against_measurements": "This method missed its check: for six elements, differences between mean shifts were 0.32 V off, where 0.25 was allowed and predicting no change gives 0.44. That supports a large change's direction, and not its size. The other quantities are unchecked. Measured with Sr alone, in other stacks: the most negative of five caps of unknown dose (Kirsch et al., Applied Physics Letters, 2008), whose shifts were 0.25 to 0.6 V in size (Sivasubramani et al., VLSI Symposium 2007). No measured shift was compared for V.", "limits": "There is no silicon channel, gate metal or fixed charge, and the layer was put at the interface by hand. The potentials have no explicit long-range electrostatics. PET-MAD's energies favour large dipoles more than r²SCAN's do, so it probably exaggerates differences between layers. The slab's free faces can set its gap. The melt's height is fixed by an assumed volume for each oxide, which the added thickness mostly repeats.", "note": "This is one small glass. Its step scatters from glass to glass by 0.6 to 1.2 V, depending on the layer, so only the mean of many is a prediction. A state's shares are as the DFT code divides it among the atoms, and another division would give other shares.", "zero_of_the_shifts": "The blank only adds HfO₂ to HfO₂, which should shift nothing, yet its vacuum step lies 0.26 ± 0.05 V from that of the stack with no layer, for an unknown cause. So the zero of these shifts is unsure by about that much, and those from the blank were mostly more negative than the measured ones.", "threshold_shift_of_all_cells_V": {"mean": -0.378, "standard_error": 0.071, "cells": 126, "mean_from_the_stack_with_no_layer": -0.111}, "r2SCAN": {"vacuum_step_hafnia_less_silica_eV": -2.088, "slab_gap_eV": 1.728, "highest_filled_state_shares": {"O": 0.95, "Si": 0.03, "Hf": 0.0, "Sr": 0.0, "V": 0.01}, "lowest_empty_state_shares": {"O": 0.24, "Si": 0.0, "Hf": 0.01, "Sr": 0.0, "V": 0.75}, "threshold_shift_V": 0.164, "largest_force_left_eV_per_angstrom": 0.073, "dopants": {"Sr": {"effective_coordination_number": 4.15, "oxygen_bond_angstrom": 2.473, "share_of_its_oxygens_on_Si": 0.25, "share_of_its_oxygens_on_Hf": 0.0}, "V": {"effective_coordination_number": 3.93, "oxygen_bond_angstrom": 1.723, "share_of_its_oxygens_on_Si": 0.23, "share_of_its_oxygens_on_Hf": 0.36}}, "Si_O_Si_bridges": 45, "oxygens_on_one_Si": 6, "O_O_bonds": 0}, "structure_from_the_learned_potentials": {"cell_angstrom": [10.5, 10.5, 30.0], "elements": "O O O O O Si O Si O O O O Si O Si O Si O Si O O O O Si O Si Si Si O Si O O O Si O Si Si O Si Si O O Si O O Si O Si O O O O O O O Si Si O O O O Si O O O O O O Si O O Si O O O O Hf O Hf Hf Hf Hf O O O O O O O Hf O O O O O O Hf O Hf Hf O O O O O O Hf O O O O Hf O Hf O O O Hf O Hf O O O O Hf O O O O O Hf Hf Hf O O Hf Hf O O Hf O Hf Hf Hf O Sr O O V O V O O O O O O Sr V O O O V V O O V O O", "tags": "1110100010101001100111111110100100011111110100100011001110100000010000101121112222212122212111212212111121221121212122222211221222121111121121121111111111111111111111111", "positions_angstrom": [[4.041, 1.959, 10.228], [2.283, 7.812, 10.027], [5.137, 7.761, 10.906], [7.817, 4.798, 8.096], [0.411, 4.247, 12.086], [1.522, 1.25, 6.345], [5.402, 3.393, 7.839], [4.64, 0.647, 6.476], [3.895, 9.502, 12.215], [2.52, 8.545, 5.525], [4.142, 4.676, 9.859], [1.077, 5.396, 6.826], [4.466, 0.551, 9.553], [9.558, 6.74, 8.057], [8.636, 4.002, 6.94], [9.646, 0.913, 9.534], [1.27, 8.13, 11.268], [3.071, 0.876, 6.231], [10.462, 2.067, 8.698], [2.078, 7.938, 12.649], [0.15, 6.969, 11.271], [7.407, 6.871, 9.413], [4.731, 1.269, 12.734], [10.04, 5.554, 11.685], [0.571, 9.579, 11.005], [7.883, 9.097, 12.562], [5.237, 10.351, 12.14], [1.106, 8.886, 6.242], [6.26, 5.508, 11.316], [4.436, 5.568, 5.844], [0.708, 10.421, 5.782], [0.741, 2.952, 9.842], [4.964, 9.688, 5.842], [10.241, 6.297, 6.638], [1.336, 2.779, 5.739], [9.05, 6.908, 14.301], [4.718, 5.01, 11.336], [10.5, 1.567, 11.904], [3.947, 2.343, 11.815], [9.991, 0.294, 11.027], [3.634, 5.965, 12.011], [9.205, 5.125, 10.356], [2.011, 4.146, 6.372], [8.673, 10.205, 11.728], [1.316, 8.785, 7.869], [4.153, 4.334, 8.324], [2.372, 2.564, 12.073], [5.995, 3.208, 6.314], [0.04, 7.7, 5.86], [4.352, 5.691, 7.464], [9.218, 5.8, 13.08], [8.622, 8.451, 13.867], [7.597, 3.036, 6.209], [9.241, 5.176, 5.97], [3.111, 10.174, 9.441], [0.914, 2.834, 11.45], [6.556, 7.024, 10.775], [9.753, 3.099, 7.681], [7.629, 7.766, 11.725], [5.626, 4.54, 5.45], [3.855, 8.33, 7.764], [4.02, 8.399, 6.134], [4.667, 7.1, 5.398], [5.421, 1.825, 5.71], [1.115, 1.322, 7.89], [5.634, 0.0, 10.556], [2.792, 3.655, 7.725], [5.012, 0.698, 8.06], [2.661, 8.774, 8.786], [3.067, 4.83, 5.33], [4.778, 3.655, 12.182], [8.626, 5.834, 9.025], [9.287, 8.444, 20.444], [3.881, 0.28, 19.043], [2.148, 2.091, 24.669], [9.221, 3.143, 20.702], [3.862, 9.439, 20.519], [7.217, 8.125, 18.973], [7.398, 8.488, 24.242], [2.146, 5.902, 23.147], [0.397, 8.489, 24.245], [0.398, 3.238, 24.244], [7.398, 7.015, 22.854], [7.416, 0.381, 19.064], [0.397, 9.74, 22.66], [3.812, 3.69, 15.838], [0.398, 1.767, 22.854], [5.649, 7.343, 24.668], [0.398, 4.49, 22.661], [5.685, 6.924, 19.542], [9.145, 9.782, 24.615], [4.144, 5.496, 18.949], [1.999, 3.116, 20.524], [4.026, 7.986, 19.026], [9.146, 2.091, 24.668], [9.096, 5.665, 21.007], [3.898, 8.488, 24.245], [7.396, 1.766, 22.854], [5.681, 1.629, 19.255], [5.647, 5.902, 23.146], [7.338, 5.619, 19.1], [0.017, 3.467, 18.614], [5.64, 3.074, 20.819], [5.61, 5.595, 21.059], [2.147, 7.342, 24.67], [9.104, 0.416, 21.0], [5.646, 0.653, 23.144], [9.147, 7.341, 24.669], [5.631, 0.357, 20.945], [1.887, 8.405, 20.244], [3.895, 4.488, 22.663], [0.383, 9.74, 20.594], [7.397, 9.739, 22.658], [2.303, 6.78, 19.025], [3.895, 9.738, 22.661], [2.2, 0.354, 21.024], [2.145, 9.783, 24.618], [2.147, 0.653, 23.145], [0.398, 7.016, 22.855], [9.147, 0.653, 23.143], [5.647, 2.092, 24.669], [5.647, 4.534, 24.62], [6.394, 2.789, 14.869], [2.265, 5.644, 20.88], [7.397, 3.238, 24.245], [3.898, 1.766, 22.855], [0.233, 3.914, 15.837], [3.897, 7.015, 22.858], [7.395, 4.489, 22.661], [2.144, 4.533, 24.621], [7.396, 4.182, 20.554], [9.148, 5.902, 23.145], [7.386, 9.542, 20.518], [7.693, 9.992, 16.112], [1.663, 7.829, 17.327], [2.316, 1.564, 19.204], [3.893, 4.152, 20.551], [9.147, 4.531, 24.618], [0.424, 0.608, 19.116], [9.041, 1.71, 19.166], [5.648, 9.784, 24.617], [0.346, 4.437, 20.502], [8.935, 6.88, 19.241], [3.897, 3.238, 24.245], [0.019, 7.133, 15.016], [8.604, 3.717, 14.635], [0.338, 6.071, 19.188], [0.054, 9.804, 16.049], [1.066, 3.668, 17.206], [9.487, 7.733, 17.456], [9.038, 0.42, 15.905], [1.876, 2.179, 17.265], [4.693, 7.59, 13.809], [2.233, 5.026, 17.528], [4.468, 6.426, 16.439], [6.476, 9.772, 13.035], [7.948, 6.268, 15.245], [6.338, 8.082, 15.552], [5.389, 2.835, 16.14], [5.494, 1.472, 17.122], [5.756, 4.221, 17.178], [5.64, 8.355, 20.949], [0.254, 8.152, 16.44], [3.874, 7.708, 12.415], [7.342, 2.862, 19.005], [3.958, 2.822, 18.989], [4.114, 4.975, 17.046], [8.978, 1.247, 14.49], [9.118, 1.642, 17.137]]}, "structure_after_r2SCAN": {"cell_angstrom": [10.5, 10.5, 30.0], "elements": "O O O O O Si O Si O O O O Si O Si O Si O Si O O O O Si O Si Si Si O Si O O O Si O Si Si O Si Si O O Si O O Si O Si O O O O O O O Si Si O O O O Si O O O O O O Si O O Si O O O O Hf O Hf Hf Hf Hf O O O O O O O Hf O O O O O O Hf O Hf Hf O O O O O O Hf O O O O Hf O Hf O O O Hf O Hf O O O O Hf O O O O O Hf Hf Hf O O Hf Hf O O Hf O Hf Hf Hf O Sr O O V O V O O O O O O Sr V O O O V V O O V O O", "tags": "1110100010101001100111111110100100011111110100100011001110100000010000101121112222212122212111212212111121221121212122222211221222121111121121121111111111111111111111111", "positions_angstrom": [[3.996, 1.975, 10.219], [2.308, 7.832, 10.047], [5.124, 7.749, 10.945], [7.817, 4.798, 8.096], [0.323, 4.233, 12.114], [1.522, 1.25, 6.345], [5.402, 3.393, 7.839], [4.64, 0.647, 6.476], [3.831, 9.483, 12.203], [2.52, 8.545, 5.525], [4.168, 4.685, 9.858], [1.077, 5.396, 6.826], [4.431, 0.57, 9.537], [9.558, 6.74, 8.057], [8.636, 4.002, 6.94], [9.634, 0.918, 9.527], [1.244, 8.126, 11.249], [3.071, 0.876, 6.231], [10.462, 2.067, 8.698], [2.022, 7.915, 12.649], [0.172, 6.931, 11.182], [7.394, 6.86, 9.435], [4.647, 1.258, 12.727], [10.016, 5.576, 11.697], [0.516, 9.561, 11.013], [7.829, 9.15, 12.553], [5.164, 10.347, 12.126], [1.106, 8.886, 6.242], [6.255, 5.517, 11.377], [4.436, 5.568, 5.844], [0.708, 10.421, 5.782], [0.715, 2.956, 9.856], [4.964, 9.688, 5.842], [10.241, 6.297, 6.638], [1.336, 2.779, 5.739], [8.896, 7.022, 14.302], [4.712, 5.01, 11.343], [10.48, 1.55, 11.914], [3.901, 2.352, 11.806], [9.955, 0.296, 11.017], [3.6, 5.949, 12.001], [9.152, 5.131, 10.387], [2.011, 4.146, 6.372], [8.605, 10.261, 11.703], [1.316, 8.785, 7.869], [4.153, 4.334, 8.324], [2.335, 2.612, 12.076], [5.995, 3.208, 6.314], [0.04, 7.7, 5.86], [4.352, 5.691, 7.464], [9.27, 5.93, 13.114], [8.625, 8.582, 13.85], [7.597, 3.036, 6.209], [9.241, 5.176, 5.97], [3.079, 10.193, 9.423], [0.865, 2.84, 11.465], [6.551, 7.026, 10.802], [9.753, 3.099, 7.681], [7.621, 7.794, 11.739], [5.626, 4.54, 5.45], [3.855, 8.33, 7.764], [4.02, 8.399, 6.134], [4.667, 7.1, 5.398], [5.421, 1.825, 5.71], [1.115, 1.322, 7.89], [5.579, 0.009, 10.552], [2.792, 3.655, 7.725], [5.012, 0.698, 8.06], [2.661, 8.774, 8.786], [3.067, 4.83, 5.33], [4.765, 3.646, 12.177], [8.626, 5.834, 9.025], [8.661, 8.799, 20.704], [3.221, 0.638, 19.385], [1.474, 2.425, 25.024], [8.56, 3.47, 21.056], [3.211, 9.806, 20.874], [6.562, 8.449, 19.332], [6.724, 8.823, 24.597], [1.472, 6.236, 23.502], [-0.277, 8.824, 24.6], [-0.276, 3.572, 24.599], [6.724, 7.35, 23.209], [6.722, 0.702, 19.422], [-0.277, 10.074, 23.015], [3.279, 4.058, 16.137], [-0.276, 2.101, 23.21], [4.974, 7.678, 25.023], [-0.276, 4.824, 23.017], [5.006, 7.272, 19.888], [8.471, 10.117, 24.971], [3.416, 5.861, 19.287], [1.316, 3.471, 20.861], [3.344, 8.343, 19.417], [8.472, 2.425, 25.023], [8.412, 6.006, 21.356], [3.224, 8.823, 24.6], [6.722, 2.1, 23.209], [5.011, 1.987, 19.609], [4.973, 6.236, 23.501], [6.671, 5.951, 19.452], [-0.697, 3.796, 18.922], [4.978, 3.424, 21.162], [4.921, 5.941, 21.4], [1.473, 7.676, 25.026], [8.427, 0.748, 21.349], [4.972, 0.987, 23.499], [8.473, 7.676, 25.025], [4.951, 0.696, 21.305], [1.22, 8.754, 20.641], [3.221, 4.822, 23.018], [-0.274, 10.098, 20.953], [6.723, 10.074, 23.014], [1.619, 7.135, 19.442], [3.221, 10.073, 23.016], [1.546, 0.711, 21.377], [1.471, 10.118, 24.974], [1.472, 0.988, 23.5], [-0.276, 7.351, 23.21], [8.473, 0.988, 23.498], [4.973, 2.427, 25.024], [4.972, 4.868, 24.976], [5.987, 3.341, 15.35], [1.598, 5.987, 21.262], [6.723, 3.572, 24.6], [3.223, 2.1, 23.21], [-0.474, 4.117, 16.121], [3.223, 7.349, 23.213], [6.721, 4.823, 23.016], [1.47, 4.867, 24.976], [6.742, 4.518, 20.902], [8.474, 6.237, 23.501], [6.726, 9.868, 20.866], [7.07, 10.121, 16.204], [0.948, 8.128, 17.752], [1.654, 1.919, 19.544], [3.224, 4.509, 20.9], [8.473, 4.866, 24.973], [-0.233, 0.968, 19.49], [8.362, 2.008, 19.493], [4.974, 10.118, 24.973], [-0.34, 4.751, 20.856], [8.273, 7.198, 19.559], [3.223, 3.572, 24.601], [-0.314, 7.239, 15.324], [8.164, 3.87, 14.507], [-0.322, 6.385, 19.566], [-0.634, 9.916, 16.341], [0.351, 3.965, 17.512], [8.747, 7.753, 17.626], [8.41, 0.585, 16.171], [1.213, 2.509, 17.604], [4.608, 7.56, 13.829], [1.529, 5.325, 17.797], [3.738, 6.788, 16.722], [6.41, 9.793, 13.011], [7.648, 6.374, 15.041], [6.01, 8.005, 15.725], [4.882, 3.324, 16.546], [4.923, 1.928, 17.481], [5.066, 4.693, 17.635], [4.988, 8.694, 21.299], [-0.395, 8.278, 16.743], [3.819, 7.689, 12.418], [6.698, 3.196, 19.352], [3.286, 3.181, 19.351], [3.382, 5.35, 17.36], [8.489, 1.443, 14.77], [8.457, 1.71, 17.49]]}, "run_times": ["melt and quench of 2 cells with the learned potential PET-MAD, 64 runs (169 atoms): 2,301 to 7,429 s each on 4 vCPUs (AMD EPYC, Intel Xeon).", "r²SCAN relaxation, 128 runs (169 atoms): 111 to 795 s each on 16 vCPUs (AMD EPYC, Intel Xeon).", "HSE06 single point, 4 runs (169 atoms): 723 to 1,147 s each on 16 vCPUs (AMD EPYC, Intel Xeon)."]}